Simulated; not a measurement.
{"formula": "Zr3TiCu2", "space_group": "P4mm", "property": "optical response and colour of a metal", "method": {"name": "r²SCAN", "program": "dft", "known_error": "In our tests on 21 metals, its reflectance near 633 nm missed the measured one by 4 percentage points in the median, but by 19 to 28 in copper, TiN and AuAl₂, and in an earlier test by 38 in VN."}, "notes": ["The spectrum is that of independent particles, without local fields or spin–orbit coupling. The free electrons' damping isn't calculated, but taken as 0.1 eV. The transitions between bands are smeared by 0.1 eV, and their lifetimes, which would smooth peaks and dips, are left out.", "A reflectance is a flat surface's at normal incidence, and the colour is that of its mirror reflection in daylight. They and ε are means over polarisations. The film is free-standing and has that mean ε, and the sunlight is AM1.5G. The sphere is far smaller than the wavelength, and a value for a range is a mean over photon energy. The dip is the lowest clear local minimum from 390 to 750 nm, and its place is only rough.", "r²SCAN puts the filled d bands of Cu too high, so any transitions from them begin too low, in a true metal by some tenths of an eV.", "The lowest plasmon is taken as the first energy at which ε₁ rises through zero with an ε₂ under 2, or under 5 if that zero is sharp. The strongest peak of energy loss can lie far higher. Over 8 eV ε₁ often grazes zero, so the plasmon can be many eV wide, and another zero could have counted. Its energy hasn't been tested against measurement."], "values": {"unscreened_plasma_energy_of_free_electrons_eV": 3.24, "least_unscreened_plasma_energy_over_polarisations_eV": 2.61, "polarisation_of_plasmon_and_onset": "across c", "lowest_plasmon_eV": 15.62, "interband_onset_eV": null, "reflectance_percent": {"450 nm": 65, "550 nm": 59, "633 nm": 58, "650 nm": 59}, "permittivity_at_633_nm": {"ε1": -1.2, "ε2": 24}, "dip_in_reflectance": {"wavelength_nm": 610, "reflectance_percent": 57}, "interband_ε2": {"0.5 eV": 65, "0.75 eV": 52, "1 eV": 42, "1.25 eV": 35, "1.5 eV": 33, "2 eV": 23, "3 eV": 11, "5 eV": 9.0}, "plasmonic_quality_−ε1/ε2_at_633_nm": 0.05, "colour_CIELAB": {"L*": 82, "a*": -1, "b*": -4, "C*": 4}, "sunlight_absorbed_by_an_opaque_piece_percent": 38, "daylight_through_a_10_nm_film_percent": 17, "width_of_hyperbolic_range_eV": 0.0, "absorption_of_a_small_sphere_in_water_um2_per_um3": {"400 to 700 nm": 14, "700 to 1350 nm": 4.2}, "mean_interband_ε2_from_800_to_2500_nm": 44}, "structure": {"cell": {"a": 3.149, "c": 11.044}, "sites": [["Zr", "1a", 0, 0, 0], ["Zr", "1a", 0, 0, 0.3218], ["Zr", "1b", 0.5, 0.5, 0.5228], ["Ti", "1b", 0.5, 0.5, 0.8218], ["Cu", "1a", 0, 0, 0.6946], ["Cu", "1b", 0.5, 0.5, 0.1614]], "relaxed_in": "r²SCAN", "starting_structure": "a calculated one from the Materials Project"}, "ground_state": {"method": "r²SCAN", "program": "dft", "energy_above_hull_meV_per_atom": 15, "magnetic_order": "none"}, "notes_on_the_results": {"notes": ["The free electrons' plasma energy is 3.24 eV (3.5 across c and 2.6 along c). The plasmon is given for light polarised across c, where the crystal conducts best. That polarisation's ε₁ first rises through zero at 0.83 eV, but with an ε₂ of 45 that is too damped to count as a plasmon. The lowest zero that is sharp, or has little loss, is the plasmon at 15.62 eV.", "Up to 8 eV, the mean ε₂ of the transitions between bands has a local peak of 5.4 at 6.8 eV. For light polarised across c, the ε₂ of the transitions between bands is already over 1 at 0.3 eV, the lowest energy that is looked at, so no onset is given. A clear window, in which it stays under 1 just above the plasmon, is looked for only where the plasmon lies under 5 eV.", "At 633 nm, by axis, ε is 3.2 + 23i across c and −10 + 25i along c. Depending on the polarisation, it reflects 54% across c and 66% along c, a contrast of 12 points.", "The absorption of a small sphere of it in water has no strong, clear peak between 0.5 and 5 eV, but rises to 56 μm² per μm³ by 5 eV. The sphere's plasmon needs ε₁ near −3.5 and a small ε₂.", "From 1.36 eV to 2.34 eV, ε₁ is negative for one polarisation and positive for another, and that is the widest of several such stretches. But to count as hyperbolic it has to be larger in size than ε₂ in both, and no such range is 0.05 eV wide. Within that stretch it comes nearest at 2.12 eV, where ε is 4.5 + 25i across c and −9.2 + 23i along c."]}, "run_times": {"this_property": ["r²SCAN single point with independent-particle optics (6 atoms, 588 k-points, 147-point k-mesh for the optics, 97 bands, k·p interpolation between the k-points): 1.9 min on 4 vCPUs (Intel Xeon)."]}}